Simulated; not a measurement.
{"formula": "Sr2InGaS5", "space_group": "Cmc2_1", "property": "Seebeck coefficient against doping and temperature", "of": {"carriers": "electrons"}, "method": {"name": "Boltzmann equation at a constant relaxation time, on HSE06's bands with spin–orbit coupling, as our own script fitted them to its levels and r²SCAN's", "program": "The DFT code and BoltzTraP2 26.3.1", "known_error": "In our only tests with gaps over 1 eV in r²SCAN, on three oxides and TiCoSb, whose gaps reach 2.2 eV, it fell short of all 14 measured coefficients, typically by a third. Our checks add no k-points between the lines that a note describes, so a value can occasionally be off by several times what they show, above all where many bands cross near an edge, as in a supercell."}, "notes": ["Each mass is that of one parabolic band with as many electrons and the same conductivity or Seebeck coefficient.", "The values without an axis are for grains of all orientations side by side.", "While one sign of carrier conducts, the coefficient depends on how the relaxation time changes with energy, and not on its length. The second set of values has scattering in proportion to the density of states, which in doped crystals missed measurements by more, nearly always falling short, and sometimes had the wrong sign.", "The highest power factor is sought among the dopings of 10¹⁷ to 10²¹ per cm³ that give the coefficient the carriers' own sign, and leave the Fermi level within 0.5 eV of the gap.", "Doping only moves the Fermi level in the static crystal's bands, which is crude at 10²¹ per cm³. Phonon drag and polarons are left out, and whether the crystal can be so doped or so heated isn't calculated.", "The remaining notes are on the crystal's structure and ground state.", "The gap in r²SCAN is typically 20 to 30% too narrow, by our tests."], "values": {"net_doping_per_cm3": [1e+18, 1e+19, 1e+20, 1e+21], "seebeck_coefficient_microvolt_per_K": {"300 K": [-446, -255, -108, -34], "600 K": [-556, -360, -181, -65], "900 K": [-621, -424, -236, -92]}, "seebeck_coefficient_with_scattering_by_density_of_states_microvolt_per_K": {"300 K": [-381, -190, -56, 12], "600 K": [-480, -285, -115, -2], "900 K": [-541, -344, -159, -22]}, "seebeck_coefficient_by_axis_microvolt_per_K": {"a": {"300 K": [-450, -259, -114, -34], "600 K": [-564, -368, -187, -63], "900 K": [-627, -429, -240, -88]}, "b": {"300 K": [-420, -225, -45, -47], "600 K": [-504, -307, -133, -103], "900 K": [-596, -400, -228, -140]}, "c": {"300 K": [-440, -249, -99, -33], "600 K": [-539, -343, -160, -64], "900 K": [-599, -402, -213, -93]}}, "conductivity_over_relaxation_time_1e18_per_ohm_m_s": {"300 K": [0.063, 0.62, 5.6, 38], "600 K": [0.055, 0.55, 5.2, 36], "900 K": [0.049, 0.48, 4.6, 34]}, "conductivity_over_relaxation_time_by_axis_1e18_per_ohm_m_s": {"a": {"300 K": [0.14, 1.4, 13, 100], "600 K": [0.13, 1.3, 13, 94], "900 K": [0.12, 1.2, 11, 86]}, "b": {"300 K": [0.016, 0.15, 0.93, 5.4], "600 K": [0.0097, 0.094, 0.68, 5.0], "900 K": [0.007, 0.069, 0.59, 5.0]}, "c": {"300 K": [0.031, 0.3, 2.6, 9.1], "600 K": [0.025, 0.25, 2.2, 10], "900 K": [0.02, 0.2, 1.8, 10]}}, "fermi_level_above_the_conduction_band_bottom_eV": {"300 K": [-0.07, 0.0, 0.1, 0.35], "600 K": [-0.2, -0.08, 0.07, 0.33], "900 K": [-0.36, -0.18, 0.02, 0.31]}, "conductivity_mass_in_electron_masses": {"300 K": [0.45, 0.45, 0.5, 0.73], "600 K": [0.51, 0.51, 0.55, 0.78], "900 K": [0.58, 0.58, 0.61, 0.83]}, "seebeck_mass_in_electron_masses": {"300 K": [0.69, 0.71, 0.85, 1.1], "600 K": [0.81, 0.82, 0.88, 1.1], "900 K": [0.9, 0.9, 0.93, 1.1]}, "highest_power_factor_over_relaxation_time_1e10_W_per_m_K2_s": {"300 K": 6.5, "600 K": 18, "900 K": 32}, "doping_at_that_power_factor_per_cm3": {"300 K": 1e+20, "600 K": 2e+20, "900 K": 4e+20}, "seebeck_coefficient_at_that_power_factor_microvolt_per_K": {"300 K": -110, "600 K": -132, "900 K": -138}, "gap_of_these_bands_eV": 2.82}, "structure": {"cell": {"a": 3.868, "b": 18.013, "c": 12.096}, "sites": [["Sr", "4a", 0, 0.1134, 0], ["Sr", "4a", 0, 0.1227, 0.3698], ["In", "4a", 0, 0.2186, 0.6521], ["Ga", "4a", 0, 0.4399, 0.2379], ["S", "4a", 0, 0.0471, 0.6324], ["S", "4a", 0, 0.2854, 0.0081], ["S", "4a", 0, 0.3171, 0.2971], ["S", "4a", 0, 0.3557, 0.6814], ["S", "4a", 0, 0.4979, 0.4005]], "relaxed_in": "r²SCAN", "starting_structure": "a calculated one from the Alexandria database"}, "ground_state": {"method": "r²SCAN", "program": "dft", "energy_above_hull_meV_per_atom": 20, "magnetic_order": "none"}, "notes_on_the_results": {"notes": ["The bands are r²SCAN's, corrected by a fit to HSE06's own levels at 36 k-points. Near the edges the fit misses a point that is left out of it by about 6 meV, on average.", "The bands have a gap of 2.82 eV, against a gap of 2.22 eV in r²SCAN with spin–orbit coupling.", "The sums count the calculated bands' states within 1.2 eV of the band edges, with BoltzTraP2's limit on the Fermi function's argument (fd._FD_XMAX) set to 60. For the second set, our script finds the mean squared velocity at each energy in bins of 0.005 meV, on up to eight randomly shifted k-meshes.", "BoltzTraP2 interpolated the bands from 385 k-points that symmetry leaves distinct, and misses further points near the edges by about 2 meV. The crystal's lattice planes lie up to 12.1 Å apart, so each k-point near a band edge was put on a line of 12 across the zone, at right angles to those planes. As a check, the sums were repeated with lines of half as many, and with a Fourier series that is smoother from one line to the next, each time with other random shifts. That changes the given tables of Seebeck coefficients and conductivities by 5% or less, with a coefficient's size taken as at least 86 μV/K and at most 500."]}, "run_times": {"this_property": ["r²SCAN+SOC single point with band energies, 5 runs (18 atoms, 24 k-points): from 21 s (bands at 6 k-points) to 1.7 min (bands at 86 k-points) on 16 vCPUs (AMD EPYC), summing to 4.8 min.", "Gaussian-process model of a hybrid's correction to the bands, 3 runs: 1 to 2 s each on 4 vCPUs (AMD EPYC), summing to 4 s.", "HSE06+SOC single point with band energies, 2 runs (18 atoms, 10 k-points, light settings): 2.5 min (bands at 12 k-points) and 3.5 min (bands at 18 k-points) on 32 vCPUs (Intel Xeon).", "r²SCAN+SOC single point with band energies, 3 runs (18 atoms, 24 k-points, bands at 68 k-points): 3.3 to 10 min each on 16 vCPUs (Intel Xeon), summing to 19 min.", "BoltzTraP2, band interpolation and Boltzmann transport, 3 runs (18 atoms, 36 bands): from 23 s to 25 s (both of those: 385 irreducible k-points) on 4 vCPUs (Intel Xeon), summing to 71 s.", "Together these used 9.5 vCPU-hours."]}}